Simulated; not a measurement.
{"subject": "AlAs with Zn on 3.12% of the Al sites (6.8×10²⁰ cm⁻³)", "series": ["Dopants on 3.12% of the Al sites of AlAs (6.8×10²⁰ cm⁻³)", "Zn on Al in AlAs"], "host": {"name": "AlAs", "space_group": "F-43m", "conventional_vectors_ang": {"a": [5.679, 0.0, 0.0], "b": [0.0, 0.0, 5.679], "c": [0.0, -5.679, 0.0]}, "about": "Its lattice was relaxed beforehand in our DFT code, with r²SCAN.", "conduction_edge_at": "X", "valence_edge_at": "Γ"}, "cell": {"about": "One neutral dopant in a periodic cell with the undoped lattice, so the dopants form an ordered array, all of them substitutional, with no pairs, clusters or compensating defects. It doesn't show whether so much can be dissolved, or how much of it would be active in a real sample. In particular, one neutral dopant can't form a negative DX centre by taking another's electron.", "formula": "Al31As32Zn", "nearest_dopants_apart_ang": 11.4, "vectors_ang": [[11.357, 0.0, 0.0], [0.0, 11.357, 0.0], [0.0, 0.0, 11.357]]}, "structure": {"method": "r²SCAN in VASP 6.6.1 (our patched build), on a k-mesh of 3×3×3, through Γ, with our own optimiser. PBEsol first relaxed 6 starts with no symmetry in a cell of 64 atoms: the dopant on its site, with its neighbours moved out or in, with a bond broken in either of two ways, and shaken. r²SCAN then relaxed the lowest few there, each with the symmetry that it nearly had, and the best once more with no symmetry and a bond stretched. A form with less symmetry is taken only if it's lower by about 0.03 eV. In r²SCAN, a dopant whose valence differs from the replaced atom's began with a moment, and unless one is given lost it, or was lower without it. A hybrid's own relaxation, which wasn't run, might trap a carrier that this leaves free.", "site": "Al site, beside 4 As", "point_group": "-43m", "keeps_the_site's_symmetry": true, "dopant's_move_ang": 0.0, "bonds_ang": ["As 2.455", "As 2.455", "As 2.455", "As 2.455"], "the_replaced_atom's_bonds_ang": ["As 2.459", "As 2.459", "As 2.459", "As 2.459"], "atoms_near_the_dopant_ang": ["Zn 0.000 0.000 0.000", "As 1.418 -1.418 -1.418", "As 1.418 1.418 1.418", "As -1.418 -1.418 1.418", "As -1.418 1.418 -1.418", "Al 0.016 2.828 2.828", "Al -0.016 2.828 -2.828", "Al -0.016 -2.828 2.828", "Al 0.016 -2.828 -2.828", "Al 2.828 0.016 2.828", "Al 2.828 -0.016 -2.828", "Al 2.828 2.828 0.016", "Al 2.828 -2.828 -0.016", "Al -2.828 -0.016 2.828", "Al -2.828 0.016 -2.828", "Al -2.828 2.828 -0.016", "Al -2.828 -2.828 0.016"]}, "lattice_strain": {"method": "r²SCAN in VASP 6.6.1 (our patched build): the doped cell's stress, less the undoped cell's and corrected for the plane waves' cutoff and the forces left on its atoms, over the host's stiffness. This is the strain that would free the cell, to first order, averaged over the dopant's orientations. It includes the free carriers' own effect. The bands below are at the undoped lattice, and the gap's further change is the undoped host's under this strain, in r²SCAN.", "known_error": "Against measured lattices, for 17 dopants in Si, Ge, diamond, GaAs, GaSb and two oxides, the median error in the strain over the dopants' density was 0.25 Å³, or 9%, with every sign right, which passed our check. In those oxides, Nb's in SrTiO₃ was 1% too large, and Sn's in In₂O₃ 37% too small. It has no layered host.", "mean_linear_strain_percent": -0.009, "linear_strain_over_the_dopants'_density_ang3": -0.14, "gap's_further_change_eV": 0.0}, "bands": {"method": "Each method is a self-consistent run in VASP 6.6.1 (our patched build) on the structure above, with a Gaussian smearing of 0.08 eV and no spin–orbit coupling. Our own script unfolds its orbitals by projecting them on the host's Bloch states. A doped cell's band edge is where most of the weight of the host's edge state has gone, so the dopant's own states may lie in the gap beyond it. Where the dopant splits degenerate states, an edge or valley is the mean of those that fold onto one k-point of the cell. Changes are from the same cell with no dopant, and an edge's own shift is against the mean potential at the cores of the host's atoms beyond the dopant's neighbours. A share on an atom is that of the weight within all the atoms' spheres. Carriers count as free where over half of their orbital (or 35%, if that gives a whole number of them) lies on the host's few states nearest the edge, or nearly all on its nearest dozen, and the edge itself holds some. Two filled orbitals that share one such state evenly count as one. The plane waves reach 430 eV, with the PAW files Al_GW, As_GW and Zn_GW. The undoped host's Fermi surface for that many carriers comes from fine k-meshes of its primitive cell, in the same method, at 0 K, and gives the rigid bands' values. The unfolded band's shift and slope at 4 pairs of k-points then give the values with the dopant, and those with the same carriers in a uniform background in its place. Those points lie away from the array's Bragg planes, on HSE06's surface for the nearest of 0.5, 1, 2 or 3 carriers in the cell. An ordered array also slows an orbital just by mixing in the host's states that it folds nearby, as a random alloy wouldn't. So the slope is divided by that which the same mixture of up to 14 of the nearest would have in the rigid bands. The Fermi level and the edges keep the array's repulsion between those states, except among nearly level ones, whose mean is taken. The optical mass is ne²/ε₀ωp², with ωp unscreened, so a measured plasma edge lies lower by about √ε∞. It has no enhancement by phonons. None of these functionals has the carriers' dynamical screening, which narrows a real doped crystal's gap, and only the hybrid has part of their exchange. The array folds host states near the valence edge onto each other, and the dopant's self-consistent potential mixes them. The scattering potential is the root-mean-square matrix element between those that first become nearly level, about 0.17 eV from the edge and 0.55 Å⁻¹ apart, times the cell's volume. Where a second band is nearly level at the same wavevector, the mean includes the element with it too, which may be zero by symmetry. In the Born approximation the rate of scattering between them goes as its square. It isn't a mobility, and says nothing of scattering between other states. It's left out where the dopant mixes them strongly with further levels.", "known_error": "The masses missed our check against measured plasma energies: for 10 pairs of host and dopant, HSE06's median error was 32%, and the meta-GGAs' 19 to 34%. In HSE06, Mo in In₂O₃ got no mass, and counts as a miss. P in Ge was within 1%, Sn in In₂O₃ about 10% too light, C in GaAs 45% too heavy, and Nb in SrTiO₃ 65% too light. Two labs' masses for Al in ZnO themselves differ by a factor of 1.8. The rise of the absorption edge, or of the Fermi level over the valence edge, missed our check: for 10 donors in oxides and GaN, HSE06's was always above the measured one, by a median of 0.24 eV, or 82%, and the meta-GGAs' by 0.23 to 0.29 eV. It had the right order in 39 of the 41 pairs of one lab's samples that differ by over 0.05 eV. The gap's narrowing by carriers missed our check: for Si in β-Ga₂O₃ and Zn in GaAs, HSE06 gave only about 12% of that inferred from measurements, and the meta-GGAs about 5%. In our tests on F in ZnO and Al in Si, a cutoff of 620 eV with finer grids moved the meta-GGAs' change of gap, Fermi level and mass by at most 1%. For Al in 54 atoms of Si, a finer k-mesh moved HSE06's by 3%, 1% and under 1%. The array's shape matters. For 147 dopants in two shapes of cell, scaled to one concentration, r²SCAN's change of gap differed by a median of 0.012 eV (28% of it), and for one in ten by over 0.04 eV, or more than its own size. Between two shapes of cell, for 120 donors and acceptors in r²SCAN, the dopant's effect on the Fermi level differed by a median of 0.006 eV (2% of its depth), and for one in ten by over 0.04 eV (9%). Its effect on the mass differed by under 4% of the mass for nine in ten.", "HSE06, a screened hybrid": {"k_mesh": "2×2×2, shifted off Γ", "spin": "It was run without spin.", "outcome": "Each dopant gives 1 free hole to the host's valence band, or 6.8×10²⁰ cm⁻³.", "undoped_gap_eV": 2.086, "gap_change_eV": -0.063, "conduction_edge": {"shift_eV": 0.063, "weight_kept_percent": 99, "on_the_dopant_percent": 1.1}, "valence_edge": {"shift_eV": 0.126, "weight_kept_percent": 94, "on_the_dopant_percent": 2.7}, "free_holes": {"with_the_dopant": {"fermi_level_below_the_valence_edge_eV": 0.141, "fermi_level_below_the_conduction_edge_eV": 2.164, "optical_mass_in_electron_masses": 0.52, "unscreened_plasma_energy_eV": 1.35}, "undoped_in_a_uniform_background": {"gap_change_eV": 0.004, "fermi_level_below_the_valence_edge_eV": 0.153, "optical_mass_in_electron_masses": 0.52, "unscreened_plasma_energy_eV": 1.35}, "undoped_with_rigid_bands": {"fermi_level_below_the_valence_edge_eV": 0.15, "optical_mass_in_electron_masses": 0.523, "unscreened_plasma_energy_eV": 1.34, "states_at_the_fermi_level_per_eV_cm3": 6.7e+21}}, "band_at_the_fermi_surface": {"slope_over_the_undoped_band's": 1.01, "at_each_pair_of_k_points": [1.01, 1.01, 1.0, 1.0], "with_only_the_seven_nearest_put_down_to_the_array": 0.97, "with_the_array's_own_slowing": 0.93, "weight_kept_percent": 86, "on_the_dopant_percent": 3.4, "mostly_in_its_shell": "p", "on_the_replaced_atom_when_undoped_percent": 0.5}, "scattering_potential_for_holes_eV_ang3": 65.0}, "r²SCAN, a meta-GGA": {"k_mesh": "6×6×6, shifted off Γ", "spin": "It was started with a moment, and lost it.", "outcome": "Each dopant gives 1 free hole to the host's valence band, or 6.8×10²⁰ cm⁻³.", "undoped_gap_eV": 1.807, "gap_change_eV": -0.045, "conduction_edge": {"shift_eV": 0.064, "weight_kept_percent": 99, "on_the_dopant_percent": 1.2}, "valence_edge": {"shift_eV": 0.109, "weight_kept_percent": 93, "on_the_dopant_percent": 3.2}, "free_holes": {"with_the_dopant": {"fermi_level_below_the_valence_edge_eV": 0.132, "fermi_level_below_the_conduction_edge_eV": 1.893, "optical_mass_in_electron_masses": 0.546, "unscreened_plasma_energy_eV": 1.31}, "undoped_in_a_uniform_background": {"gap_change_eV": 0.025, "fermi_level_below_the_valence_edge_eV": 0.143, "optical_mass_in_electron_masses": 0.545, "unscreened_plasma_energy_eV": 1.31}, "undoped_with_rigid_bands": {"fermi_level_below_the_valence_edge_eV": 0.144, "optical_mass_in_electron_masses": 0.543, "unscreened_plasma_energy_eV": 1.32, "states_at_the_fermi_level_per_eV_cm3": 7e+21}, "rigid_bands'_change_with_spin_orbit_coupling": {"fermi_level's_depth_eV": 0.077, "optical_mass_percent": 26}}, "band_at_the_fermi_surface": {"slope_over_the_undoped_band's": 0.99, "at_each_pair_of_k_points": [1.0, 1.0, 0.99, 0.99], "with_only_the_seven_nearest_put_down_to_the_array": 0.95, "with_the_array's_own_slowing": 0.91, "weight_kept_percent": 84, "on_the_dopant_percent": 4.1, "mostly_in_its_shell": "p", "on_the_replaced_atom_when_undoped_percent": 0.5}, "scattering_potential_for_holes_eV_ang3": 63.0}, "TASK, a meta-GGA made for band gaps": {"k_mesh": "6×6×6, shifted off Γ", "spin": "It was started with a moment, and lost it.", "outcome": "Each dopant gives 1 free hole to the host's valence band, or 6.8×10²⁰ cm⁻³.", "undoped_gap_eV": 2.452, "gap_change_eV": -0.054, "conduction_edge": {"shift_eV": 0.069, "weight_kept_percent": 99, "on_the_dopant_percent": 1.2}, "valence_edge": {"shift_eV": 0.123, "weight_kept_percent": 92, "on_the_dopant_percent": 3.5}, "free_holes": {"with_the_dopant": {"fermi_level_below_the_valence_edge_eV": 0.13, "fermi_level_below_the_conduction_edge_eV": 2.527, "optical_mass_in_electron_masses": 0.552, "unscreened_plasma_energy_eV": 1.31}, "undoped_in_a_uniform_background": {"gap_change_eV": 0.028, "fermi_level_below_the_valence_edge_eV": 0.144, "optical_mass_in_electron_masses": 0.548, "unscreened_plasma_energy_eV": 1.31}, "undoped_with_rigid_bands": {"fermi_level_below_the_valence_edge_eV": 0.145, "optical_mass_in_electron_masses": 0.546, "unscreened_plasma_energy_eV": 1.31, "states_at_the_fermi_level_per_eV_cm3": 6.9e+21}}, "band_at_the_fermi_surface": {"slope_over_the_undoped_band's": 0.99, "at_each_pair_of_k_points": [0.99, 0.99, 0.99, 0.98], "with_only_the_seven_nearest_put_down_to_the_array": 0.94, "with_the_array's_own_slowing": 0.89, "weight_kept_percent": 82, "on_the_dopant_percent": 4.5, "mostly_in_its_shell": "p", "on_the_replaced_atom_when_undoped_percent": 0.5}, "scattering_potential_for_holes_eV_ang3": 71.0}, "LAK, a meta-GGA made for gaps and bonding": {"k_mesh": "6×6×6, shifted off Γ", "spin": "It was started with a moment, and lost it.", "outcome": "Each dopant gives 1 free hole to the host's valence band, or 6.8×10²⁰ cm⁻³.", "undoped_gap_eV": 2.167, "gap_change_eV": -0.059, "conduction_edge": {"shift_eV": 0.062, "weight_kept_percent": 99, "on_the_dopant_percent": 1.1}, "valence_edge": {"shift_eV": 0.121, "weight_kept_percent": 91, "on_the_dopant_percent": 3.8, "split_between": [{"shift_eV": -0.498, "weight_percent": 7}, {"shift_eV": 0.121, "weight_percent": 91}]}, "free_holes": {"with_the_dopant": {"fermi_level_below_the_valence_edge_eV": 0.131, "fermi_level_below_the_conduction_edge_eV": 2.239, "optical_mass_in_electron_masses": 0.566, "unscreened_plasma_energy_eV": 1.29}, "undoped_in_a_uniform_background": {"gap_change_eV": 0.021, "fermi_level_below_the_valence_edge_eV": 0.146, "optical_mass_in_electron_masses": 0.562, "unscreened_plasma_energy_eV": 1.29}, "undoped_with_rigid_bands": {"fermi_level_below_the_valence_edge_eV": 0.146, "optical_mass_in_electron_masses": 0.56, "unscreened_plasma_energy_eV": 1.3, "states_at_the_fermi_level_per_eV_cm3": 6.9e+21}}, "band_at_the_fermi_surface": {"slope_over_the_undoped_band's": 0.99, "at_each_pair_of_k_points": [0.99, 0.99, 0.99, 0.98], "with_only_the_seven_nearest_put_down_to_the_array": 0.94, "with_the_array's_own_slowing": 0.89, "weight_kept_percent": 81, "on_the_dopant_percent": 4.9, "mostly_in_its_shell": "p", "on_the_replaced_atom_when_undoped_percent": 0.6}, "scattering_potential_for_holes_eV_ang3": 71.0}, "agreement": "The methods agree on the number of free carriers. At the undoped lattice the gap narrows in HSE06, r²SCAN, TASK and LAK. Against the rigid bands', the optical mass changes by no more than 8% in HSE06, r²SCAN, TASK and LAK."}, "run_times": ["PBEsol relaxation of a doped cell in VASP, 6 runs (64 atoms): 258 to 445 s each on 8 vCPUs (Intel Xeon).", "r²SCAN relaxation of a doped cell in VASP, 3 runs (64 atoms): 231 to 1,890 s each on 32 vCPUs (AMD EPYC, Intel Xeon).", "r²SCAN bands of the doped cell in VASP, 2 runs (64 atoms): 511 to 677 s each on 32 vCPUs (AMD EPYC).", "r²SCAN stress of the doped cell in VASP (64 atoms): 1,143 s on 32 vCPUs (AMD EPYC).", "r²SCAN stress of the undoped cell in VASP (64 atoms): 342 s on 32 vCPUs (AMD EPYC).", "r²SCAN bands of the undoped cell in VASP (64 atoms): 592 s on 32 vCPUs (AMD EPYC).", "r²SCAN bands of the undoped cell with carriers in a uniform background in VASP (64 atoms): 414 s on 32 vCPUs (AMD EPYC).", "TASK bands of the doped cell in VASP (64 atoms): 958 s on 32 vCPUs (Intel Xeon).", "TASK bands of the undoped cell in VASP (64 atoms): 459 s on 32 vCPUs (AMD EPYC).", "TASK bands of the undoped cell with carriers in a uniform background in VASP (64 atoms): 415 s on 32 vCPUs (AMD EPYC).", "LAK bands of the doped cell in VASP (64 atoms): 984 s on 32 vCPUs (AMD EPYC).", "LAK bands of the undoped cell in VASP (64 atoms): 553 s on 32 vCPUs (AMD EPYC).", "LAK bands of the undoped cell with carriers in a uniform background in VASP (64 atoms): 497 s on 32 vCPUs (AMD EPYC).", "HSE06 bands of the doped cell in VASP (64 atoms): 1,679 s on 32 vCPUs (AMD EPYC).", "HSE06 bands of the undoped cell in VASP (64 atoms): 1,316 s on 32 vCPUs (AMD EPYC).", "HSE06 bands of the undoped cell with carriers in a uniform background in VASP (64 atoms): 1,137 s on 32 vCPUs (AMD EPYC)."]}